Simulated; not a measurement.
{"formula": "Li7O2Br3", "space_group": "I4/mmm", "property": "infrared spectrum", "method": {"name": "r²SCAN, from the harmonic vibrations at Γ and the Born charges", "program": "dft", "known_error": "In our tests of r²SCAN on 200 measured infrared and Raman lines of 41 crystals, half of the frequencies were within 1.6% and nine in ten within 7%, soft ones worst, but no intensity was compared with a measurement."}, "notes": ["By symmetry, the optical modes are 4A1g + B1g + 5Eg, seen in Raman spectra alone; 5A2u + 6Eu, seen in infrared spectra alone; and B2u, seen in neither.", "Only a few kinds of bond are examined in naming a mode's motion, so it may also stretch others.", "The lines are at their harmonic, transverse frequencies. Stability away from Γ wasn't calculated. Intensities are areas, averaged over directions and for a mole of the formula as it's written. A relative one has the largest as 100, and is null where symmetry forbids the line. Brackets give the direction of the field that is absorbed. Only the main shares of the kinetic energy are given.", "The remaining notes are on the crystal's structure and ground state.", "The gap in r²SCAN is typically 20 to 30% too narrow, by our tests."], "values": {"infrared_active_lines": 11, "strongest_line_cm-1": 370, "its_intensity_km_per_mol": 2230, "total_intensity_km_per_mol": 5671, "highest_polar_longitudinal_frequency_cm-1": 615, "lines": [{"frequency_cm-1": 76, "symmetry": "Eg", "relative_intensity": null, "raman_active": true, "kinetic_energy": "Br 91%"}, {"frequency_cm-1": 84, "symmetry": "Eu (⊥ c)", "relative_intensity": 2, "raman_active": false, "kinetic_energy": "Br 95%"}, {"frequency_cm-1": 101, "symmetry": "A1g", "relative_intensity": null, "raman_active": true, "kinetic_energy": "Br 93%"}, {"frequency_cm-1": 104, "symmetry": "A2u (∥ c)", "relative_intensity": 3, "raman_active": false, "kinetic_energy": "Br 88%"}, {"frequency_cm-1": 152, "symmetry": "Eu (⊥ c)", "relative_intensity": 38, "raman_active": false, "kinetic_energy": "Li 55%, Br 29%, O 16%"}, {"frequency_cm-1": 153, "symmetry": "A2u (∥ c)", "relative_intensity": 14, "raman_active": false, "kinetic_energy": "Li 46%, Br 36%, O 17%"}, {"frequency_cm-1": 155, "symmetry": "Eg", "relative_intensity": null, "raman_active": true, "kinetic_energy": "Li 69%, O 22%"}, {"frequency_cm-1": 223, "symmetry": "A1g", "relative_intensity": null, "raman_active": true, "kinetic_energy": "Li 50%, O 42%"}, {"frequency_cm-1": 223, "symmetry": "Eu (⊥ c)", "relative_intensity": 4, "raman_active": false, "kinetic_energy": "Li 98%"}, {"frequency_cm-1": 226, "symmetry": "Eg", "relative_intensity": null, "raman_active": true, "kinetic_energy": "Li 97%"}, {"frequency_cm-1": 255, "symmetry": "B2u", "relative_intensity": null, "raman_active": false, "kinetic_energy": "Li 100%"}, {"frequency_cm-1": 268, "symmetry": "B1g", "relative_intensity": null, "raman_active": true, "kinetic_energy": "Li 100%"}, {"frequency_cm-1": 268, "symmetry": "Eu (⊥ c)", "relative_intensity": 0, "raman_active": false, "kinetic_energy": "Li 99%"}, {"frequency_cm-1": 366, "symmetry": "Eg", "relative_intensity": null, "raman_active": true, "kinetic_energy": "O 53%, Li 46%"}, {"frequency_cm-1": 370, "symmetry": "Eu (⊥ c)", "relative_intensity": 100, "raman_active": false, "kinetic_energy": "O 54%, Li 46%"}, {"frequency_cm-1": 426, "symmetry": "A2u (∥ c)", "relative_intensity": 22, "raman_active": false, "kinetic_energy": "Li 79%, O 21%"}, {"frequency_cm-1": 428, "symmetry": "A1g", "relative_intensity": null, "raman_active": true, "kinetic_energy": "Li 100%"}, {"frequency_cm-1": 457, "symmetry": "A2u (∥ c)", "relative_intensity": 3, "raman_active": false, "kinetic_energy": "Li 97%", "motion": "stretches Li–O"}, {"frequency_cm-1": 483, "symmetry": "Eg", "relative_intensity": null, "raman_active": true, "kinetic_energy": "Li 82%, O 18%", "motion": "stretches Li–O"}, {"frequency_cm-1": 484, "symmetry": "Eu (⊥ c)", "relative_intensity": 26, "raman_active": false, "kinetic_energy": "Li 83%, O 17%", "motion": "stretches Li–O"}, {"frequency_cm-1": 490, "symmetry": "A2u (∥ c)", "relative_intensity": 42, "raman_active": false, "kinetic_energy": "Li 53%, O 46%", "motion": "stretches Li–O"}, {"frequency_cm-1": 597, "symmetry": "A1g", "relative_intensity": null, "raman_active": true, "kinetic_energy": "O 55%, Li 45%", "motion": "stretches Li–O"}]}, "structure": {"cell": {"a": 3.931, "c": 21.619}, "sites": [["Li", "2a", 0, 0, 0], ["Li", "4e", 0, 0, 0.1785], ["Li", "8g", 0, 0.5, 0.0923], ["O", "4e", 0, 0, 0.0912], ["Br", "2b", 0, 0, 0.5], ["Br", "4e", 0, 0, 0.3119]], "relaxed_in": "r²SCAN", "starting_structure": "a calculated one from the Materials Project"}, "ground_state": {"method": "r²SCAN", "program": "dft", "energy_above_hull_meV_per_atom": 23, "magnetic_order": "none"}, "notes_on_the_results": {"notes": ["The Born charges, as means over directions and each element's atoms, are 1.14 for Li, −2.14 for O and −1.22 for Br."]}, "run_times": {"this_property": ["r²SCAN DFPT Γ-point phonons, permittivity and Born charges with their ground state (12 atoms, 64 k-points, further k-points of its own for the field's response): 15 s on 16 vCPUs (AMD EPYC)."]}}